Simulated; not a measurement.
{"formula": "Tl6PbBr8", "space_group": "R-3", "property": "refractive index and optical absorption", "method": {"name": "r²SCAN+rVV10 by independent particles, moved to HSE06's gap, without excitons, local fields, phonons or spin–orbit coupling", "program": "dft", "known_error": "In our tests on 54 crystals with direct gaps over 1.2 eV, it missed the refractive index measured below the gap by 3% on average, while Abbe numbers were about a quarter too high, and absorption near the edge was often only half the measured."}, "notes": ["If p, d or f levels of Tl and Pb form a band edge, spin–orbit coupling mixes them, which can brighten a weak or forbidden transition, though not one that parity forbids.", "The onsets share the error of HSE06's gap. In our tests on ten halides of Tl or Pb, HSE06 without spin–orbit coupling missed the measured gap by 0.3 eV on average, either way.", "In our tests on five halides of Tl or Pb, HSE06's gap with the coupling was 0.4 to 1.0 eV narrower than the measured one.", "Coordinates of k are in the reciprocal axes of the conventional cell.", "The remaining notes are on the crystal's structure and ground state.", "Without spin–orbit coupling, the gap in r²SCAN+rVV10 of a halide of Tl or Pb is typically about 10% too narrow.", "With spin–orbit coupling a gap in r²SCAN+rVV10 is usually too narrow, so it needn't be nearer the real one than the gap without."], "caution": "Some of these results are doubtful; see the notes after them.", "values": {"refractive_index_at_long_wavelengths": 2.22, "electronic_permittivity": 4.93, "refractive_index_at_589_nm": 2.34, "refractive_index_at_589_nm_by_polarisation": {"across c": 2.34, "along c": 2.35}, "birefringence_at_long_wavelengths": 0.007, "birefringence_at_589_nm": 0.014, "abbe_number": 13, "onset_of_direct_absorption_at_1_per_μm_eV": 3.66, "onset_above_band_gap_eV": 0.04, "onset_of_direct_absorption_at_10_per_μm_eV": 3.79, "direct_absorption_at_589_nm_per_μm": 0, "efficiency_of_an_ideal_solar_cell_0.5_μm_thick_by_direct_absorption_percent": 0.7}, "structure": {"cell": {"a": 9.736, "c": 19.26}, "sites": [["Tl", "18f", 0.0141, 0.401, 0.9226], ["Pb", "3a", 0, 0, 0], ["Br", "6c", 0, 0, 0.3332], ["Br", "18f", 0.0042, 0.2565, 0.0884]], "relaxed_in": "r²SCAN+rVV10", "starting_structure": "a calculated one from the Alexandria database"}, "ground_state": {"method": "r²SCAN+rVV10", "program": "dft", "energy_above_hull_meV_per_atom": 36, "magnetic_order": "none"}, "notes_on_the_results": {"notes": ["Every transition is moved up by 0.40 eV, which makes the least direct gap 3.65 eV, as in HSE06. The band gap in HSE06 is 3.62 eV, and without phonons nothing is absorbed between the two.", "The transition across r²SCAN+rVV10's least direct gap, at a point near k = (0.57, −0.27, 0.78), is weak: its Kane energy 2|p|²/m is 0.68 eV, as a mean over polarisations (0.06 across c and 1.9 along c). The first transition at that point whose mean Kane energy is 1 eV or more lies 0.72 eV higher.", "The polarisations' onsets lie close together: their spread, from where one reaches 1 per μm to where all do, is 0.07 eV.", "Up to 11 eV, the mean ε₂, smoothed by 0.1 eV, has peaks of 9.5 at 5.4 eV and 2.7 at 10.0 eV.", "Spin–orbit coupling, which is left out, narrows the least direct gap by 0.48 eV, and may move the onsets by as much. A solar cell's efficiency could be far from this one."]}, "run_times": {"this_property": ["HSE06 single point with band energies (15 atoms, 16 k-points, bands at 5 k-points): 24 s on 16 vCPUs (AMD EPYC).", "r²SCAN+rVV10 single point with independent-particle optics (15 atoms, 50 k-points, 164 bands, k·p interpolation between the k-points): 2.1 min on 4 vCPUs (Intel Xeon).", "r²SCAN+rVV10 single point with independent-particle optics (15 atoms, 50 k-points, 1 k-point for the optics, 37 empty bands): 48 s on 4 vCPUs (Intel Xeon).", "Together these used 18 vCPU-minutes."]}}